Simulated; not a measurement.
{"formula": "Y6Mg5Ga", "space_group": "Cmmm", "property": "electric field gradients and quadrupole couplings", "method": {"name": "r²SCAN", "program": "dft", "known_error": "In our tests on 74 crystals, 83 quadrupole couplings of various elements lay typically 10% from the measured ones, and within 25% four times in five, though small ones can be far off."}, "notes": ["The gradients are for atoms at rest. Vzz is the tensor's principal value of largest size. A coupling is the size of eQVzz/h, for the isotope's tabulated quadrupole moment Q (Stone, IAEA, INDC(NDS)-0833, 2021). A site's number counts its element's sites in the structure's order."], "values": {"sites": {"Y1": {"Vzz_1e21_V_per_m2": 1.04, "asymmetry": 0.08}, "Y2": {"Vzz_1e21_V_per_m2": -0.99, "asymmetry": 0.08}, "Mg1": {"Vzz_1e21_V_per_m2": 0.66, "asymmetry": 0.23, "isotope": "25Mg", "quadrupole_coupling_size_MHz": 3.16, "highest_NQR_line_MHz": 0.939}, "Mg2": {"Vzz_1e21_V_per_m2": 0.06, "asymmetry": 0.7, "isotope": "25Mg", "quadrupole_coupling_size_MHz": 0.268, "highest_NQR_line_MHz": 0.075}, "Mg3": {"Vzz_1e21_V_per_m2": -0.08, "asymmetry": 0.74, "isotope": "25Mg", "quadrupole_coupling_size_MHz": 0.393, "highest_NQR_line_MHz": 0.108}, "Ga": {"Vzz_1e21_V_per_m2": 0.7, "asymmetry": 0.13, "Vzz_axis": "along a", "isotope": "69Ga", "quadrupole_coupling_size_MHz": 2.89, "highest_NQR_line_MHz": 1.45}}}, "structure": {"cell": {"a": 5.321, "b": 16.011, "c": 7.516}, "sites": [["Y", "4k", 0, 0, 0.2617], ["Y", "8n", 0, 0.3395, 0.2567], ["Mg", "2b", 0.5, 0, 0], ["Mg", "4i", 0, 0.169, 0], ["Mg", "4j", 0, 0.1742, 0.5], ["Ga", "2c", 0.5, 0, 0.5]], "relaxed_in": "r²SCAN", "starting_structure": "a guess, made by putting other elements into a known structure and scaling its cell"}, "ground_state": {"method": "r²SCAN", "program": "dft", "energy_above_hull_meV_per_atom": 19, "magnetic_order": "none"}, "notes_on_the_results": {"notes": ["By Löwdin's projections, Ga's p orbital along the axis of Vzz holds 0.96 electrons, and the two across it 0.98 each on average. These counts move charge from anions to cations, so they compare only between sites with like neighbours, and to about 0.03 electron. In our tests an imbalance of under 0.2 electron followed the gradient poorly.", "At Y1, Y2, Mg1, Mg2 and Mg3, a coarser mesh of k-points may change the gradient by up to a quarter, or by 0.04 × 10²¹ V/m² where it is small."]}, "run_times": {"this_property": ["r²SCAN single point with electric field gradients, 2 runs (12 atoms): 9 s (320 k-points) and 17 s (576 k-points) on 16 vCPUs (AMD EPYC).", "r²SCAN single point (12 atoms, 320 k-points): 12 s on 16 vCPUs (AMD EPYC).", "Together these used 10 vCPU-minutes."]}}